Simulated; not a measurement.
{"formula": "GeAs2O4", "space_group": "P2_1/c", "property": "point defect", "of": {"defect": "Se on As's site", "site": ["As", "4e", 0.3775, 0.1403, -0.0005]}, "method": {"name": "DD-RSH-CAM supercell at one k-point, with the atoms held where r²SCAN left them after a search in PBEsol, and corrected for its size", "program": "VASP 6.6.1, with our DFT code for the band gap and the permittivities, and pydefect 0.10.1 for the correction", "known_error": "Seventeen donors' levels were 0.19 eV from measured ones on average, but the six deeper than 0.1 eV were 0.4 off and the worst 1.7."}, "notes": ["Only the nearest neighbours are listed, so longer bonds may be left out.", "In our tests on nine oxides of Zn, Cd or main-group metals, DD-RSH-CAM's gap was always wider than the measured one, by 0.7 eV on average. So this gap may be too wide, and levels may lie nearer one edge or both than is given.", "The remaining notes are on the crystal's structure and ground state.", "The gap in r²SCAN is typically 20 to 30% too narrow, by our tests."], "caution": "Some of these results are doubtful; see the notes after them.", "structure": {"cell": {"a": 6.948, "b": 11.802, "c": 5.835, "beta": 110.27}, "sites": [["Ge", "4e", 0.0034, 0.1766, 0.4376], ["As", "4e", 0.2713, 0.5867, 0.7144], ["As", "4e", 0.3775, 0.1403, -0.0005], ["O", "4e", 0.1661, 0.703, 0.5212], ["O", "4e", 0.1737, 0.2269, 0.8097], ["O", "4e", 0.2173, 0.0172, 0.972], ["O", "4e", 0.4613, 0.1056, 0.7471]], "relaxed_in": "r²SCAN", "starting_structure": "a guess, made by putting other elements into another crystal's structure, and relaxing or resizing it with learned potentials"}, "values": {"host_band_gap_eV": 5.0, "stable_charges": [1, -1, -3], "transition_levels": [{"charges": "+1/-1", "above_valence_band_eV": 2.5, "below_conduction_band_eV": 2.49}, {"charges": "-1/-3", "above_valence_band_eV": 2.55, "below_conduction_band_eV": 2.45}]}, "ground_state": {"method": "r²SCAN", "program": "our DFT code", "energy_above_hull_meV_per_atom": 147, "magnetic_order": "none"}, "notes_on_the_results": {"notes": ["Charges from +1 to −3 were calculated, in a supercell of 84 atoms whose images lie 10.5 Å apart. There, at one mean-value k-point, away from Γ, VASP relaxed 18 defect structures with PBEsol, and then, with r²SCAN, the best at each charge that the defect held. A relaxation stops, often at its first step in the second functional, once it is predicted to gain under 4 meV more in the first or 8 meV in the second, and that gain is counted. One that runs out of steps may have up to 50 meV left. The size correction (after Kumagai and Oba) uses a static permittivity of 7.8 to 16.6 by axis. Of two sites it is on the one that is lowest at a charge of +1, by 0.00 eV in PBEsol. Its other charges were started only there, and on another site its levels may differ.", "VASP then ran DD-RSH-CAM on five of the defect's structures and on the perfect cell, with the atoms held. Those are the states that were stable in r²SCAN or might become so, and the hybrid hasn't tested any other charge. The valence-band top is the perfect cell's highest level, moved by r²SCAN's step from its k-point to the true top, and the gap of 5.0 eV is DD-RSH-CAM's by our DFT code. DD-RSH-CAM's share of exact exchange falls from 100% at short range to 25% at long range, which is the inverse of the crystal's electronic permittivity, and is half way between at 0.4 Å.", "As the Fermi level rises through the gap, the defect's charge goes from +1 to −1, then −3. (+1/−1) lies 2.50 eV above the valence-band top and 2.49 eV below the conduction-band bottom. It takes more than one electron at once (negative U), and there the charge 0 lies 0.51 eV higher. (−1/−3) lies 2.55 eV above the valence-band top and 2.45 eV below the conduction-band bottom. It takes more than one electron at once (negative U), and there the charge −2 lies 0.38 eV higher.", "Counting from the valence-band top, the study from r²SCAN's energies, in HSE06's gap of 4.0 eV, has (+1/−1) at 1.62 eV; (−1/−3) at 1.88 eV. That puts (+1/−1) 2.36 eV and (−1/−3) 2.10 eV below HSE06's conduction-band bottom.", "At a charge of +1, it has 3 O at 1.70 to 1.75 Å, where As had 3 O at 1.80 Å. At a charge of −1, it has 3 O at 1.83 to 2.16 Å, where As had 3 O at 1.80 Å, and lies 0.7 Å off the site, and 2 O atoms have moved 0.7 to 0.9 Å off their sites. At a charge of −3, it has 2 O at 2.03 to 2.11 Å and 1 As at 2.45 Å, where As had 3 O at 1.80 Å (of which 1 O is now 2.89 Å away), and lies 1.2 Å off the site, and one O atom has moved 1.0 Å away from the defect's site.", "At a charge of +1, DD-RSH-CAM leaves a force of 2.4 eV/Å, net of any in the perfect cell, on an atom, so that state might gain up to some tenths of an eV by relaxing."]}, "run_times": {"this_property": ["Our DFT code, r²SCAN DFPT permittivity and Born charges with their ground state (28 atoms, 24 k-points, further k-points of its own for the field's response): 34 s on 16 vCPUs (Intel Xeon).", "Our DFT code, RPA@r²SCAN dielectric matrix at one q-point with its ground state (28 atoms, 3 k-points, 1,872 empty bands, 150 eV screening cutoff): 2.1 min on 16 vCPUs (Intel Xeon).", "Our DFT code, DD-RSH-CAM single point (28 atoms, 12 k-points): 2.3 min on 16 vCPUs (Intel Xeon).", "Our DFT code, DD-RSH-CAM's screened stand-in single point with band energies (28 atoms, 12 k-points, bands at 4 k-points): 3.7 min on 16 vCPUs (Intel Xeon).", "Our DFT code, r²SCAN single point (28 atoms, 24 k-points): 35 s on 4 vCPUs (Intel Xeon).", "Our DFT code, HSE06 single point with band energies (28 atoms, 12 k-points, bands at 4 k-points): 1.8 min on 16 vCPUs (AMD EPYC).", "Our DFT code, r²SCAN single point with band energies (28 atoms, 48 k-points, bands at 4 k-points): 14 s on 16 vCPUs (Intel Xeon).", "Our DFT code, r²SCAN DFPT Γ-point phonons, permittivity and Born charges with their ground state (28 atoms, 24 k-points, further k-points of its own for the field's response): 50 s on 16 vCPUs (AMD EPYC).", "pydefect, finite-size charge corrections, 23 runs: 2 to 4 s each on 4 vCPUs, summing to 62 s.", "Its runs, timed or not, include those on the perfect crystal, and the semilocal search for the defect's structures."]}}